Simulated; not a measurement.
{"formula": "NaY(PO4)F", "space_group": "C2/m", "property": "point defect", "of": {"defect": "Mg on Na's site"}, "method": {"name": "r²SCAN supercell at one k-point, searched from several starting structures in PBEsol, corrected for its size, and set against HSE06's band edges", "program": "VASP 6.6.1, with our DFT code for the band edges and the permittivity, and pydefect 0.10.1 for the correction"}, "notes": ["Charges from +1 to −1 were calculated, in a supercell of 64 atoms whose images lie 9.5 Å apart. There, at one mean-value k-point, away from Γ, VASP relaxed eleven defect structures with PBEsol, and then, with r²SCAN, the best at each charge that the defect held. A relaxation stops, often at its first step in the second functional, once it is predicted to gain under 4 meV more in the first or 8 meV in the second, and that gain is counted. One that runs out of steps may have up to 50 meV left. The size correction (after Kumagai and Oba) uses a static permittivity of 8.4 to 12.1 by axis.", "The remaining notes are on the crystal's structure and ground state.", "The gap in r²SCAN is typically 20 to 30% too narrow, by our tests."], "caution": "Some of these results are doubtful; see the notes after them.", "values": {"host_band_gap_eV": 7.52, "stable_charges": [1, 0, -1], "transition_levels": [{"charges": "+1/0", "above_valence_band_eV": 6.43, "below_conduction_band_eV": 1.09}, {"charges": "0/-1", "above_valence_band_eV": 6.87, "below_conduction_band_eV": 0.65}], "formation_energy_with_fermi_level_at_valence_band_top_eV": {"+1": -2.56, "0": 3.87, "-1": 10.74}, "formation_energy_with_fermi_level_in_mid_gap_eV": 1.2, "growth_for_these_energies": {"favours_the_defect": "most", "chemical_potentials_from_elements_at_0_K_eV": {"Mg": -2.21, "Na": -1.16}, "in_equilibrium_with": ["solid NaF from the Materials Project", "solid YPO₄ from the Materials Project", "solid Na₃P₁₁ from the Materials Project", "solid NaYF₄ from the Materials Project", "solid YOF from the Materials Project", "solid Na₂Mg(PO₄)F from the Materials Project"]}, "unpaired_electrons": {"+1": 0, "0": 1, "-1": 0}, "capture_of_a_carrier": {"charge_before": 0, "captures": "hole", "zero_phonon_line_eV": 6.43, "relaxation_energy_eV": 1.69, "mean_phonon_energy_meV": 47, "huang_rhys_factor": 35.6, "classical_barrier_to_nonradiative_capture_eV": 3.31, "emission_peak_if_radiative_eV": 4.73, "emission_width_at_300_K_eV": 0.78}}, "structure": {"cell": {"a": 8.916, "b": 6.936, "c": 6.472, "beta": 105.99}, "sites": [["Na", "4g", 0, 0.205, 0], ["Y", "4i", 0.2172, 0, 0.6175], ["P", "4i", 0.346, 0, 0.2233], ["O", "4i", 0.2411, 0, 0.992], ["O", "4i", 0.4821, 0, 0.7744], ["O", "8j", 0.1938, 0.3243, 0.6544], ["F", "4i", 0.0192, 0, 0.3096]], "relaxed_in": "r²SCAN", "starting_structure": "a calculated one from the Materials Project"}, "ground_state": {"method": "r²SCAN", "program": "our DFT code", "energy_above_hull_meV_per_atom": 2, "magnetic_order": "none"}, "notes_on_the_results": {"notes": ["Aligned by the mean electrostatic potential, HSE06's valence-band top lies 0.84 eV below r²SCAN's, and its conduction-band bottom 0.23 eV above r²SCAN's, whose gap is 6.44 eV with the supercell's settings. Unless it is said below, a deep level stays put while those edges move, so its depth changes by that edge's shift.", "At a charge of +1, it has 2 F at 2.16 Å, 6 O at 2.25 to 3.18 Å and 1 Na at 2.89 Å, where Na had 2 F at 2.42 Å, 6 O at 2.49 to 3.02 Å and 1 Na at 2.84 Å. At a charge of 0, with one unpaired electron and 42% of the atoms' spin on one Mg, it has 1 F at 2.09 Å, 3 O at 2.16 to 2.32 Å and 1 Na at 3.03 Å, where Na had 2 F at 2.42 Å, 6 O at 2.49 to 3.02 Å and 1 Na at 2.84 Å (of which 3 O are now 3.05 to 3.73 Å away and 1 F is now 3.09 Å away), and lies 0.7 Å off the site. At a charge of −1, it has 2 F at 2.68 Å, 10 O at 2.76 to 3.23 Å, 1 Na at 2.91 Å and 2 P at 3.12 Å, where Na had 2 F at 2.42 Å, 10 O at 2.49 to 3.29 Å, 1 Na at 2.84 Å and 2 P at 3.04 Å.", "These energies put the crystal 2 meV per atom above its competing phases of other formulas, which is within the functional's error, so it is taken as level with them, which narrows the chemical potentials' range or fixes them.", "At a charge of 0 the defect can capture a hole from the valence-band top, which frees 6.43 eV. The atoms then move, by 7.0 amu^½ Å in mass-weighted distance, and give 1.69 eV to phonons, so the emission peaks at 4.73 eV. Of that relaxation, 0.56 eV is the correction for the cell's size, mostly for the ions' polarisation beyond it. The motion and its forces are only those within the cell. By the forces that set off that motion, the phonons' mean energy is 47 meV, and so the Huang–Rhys factor is 36. That makes the band 0.67 eV wide at half its height in the cold, and 0.78 eV at 300 K. The two states' parabolas cross 3.3 eV up, which is the classical barrier to capture without light. Any error in HSE06's gap passes into these energies. Stiff modes rule the phonons' mean energy, so the Huang–Rhys factor is a lower bound. The hole is taken from its band's edge, though by this method it first traps itself in this crystal, by 1.09 eV, which would lower the zero-phonon line by as much. In our tests in GaN, this method's emission peaks were 0.15 to 0.9 eV too low.", "F₂ and O₂ are taken as no richer than at 1000 K and 1 bar, and all else is at 0 K. With the Fermi level less than 2.56 eV above the valence-band top its energy is below zero, so it would form until it had pushed the Fermi level back.", "Only the nearest neighbours are listed, so longer bonds may be left out. HSE06 often makes so wide a gap too narrow, by a few tenths of an eV or, in the widest, by over 2 eV, so levels may lie further from one edge or both than is given, and one just inside the true gap may be missed. The edges' error also passes into the formation energies of charged states, and of those with a shallow or localised carrier."], "on_the_method": {"known_error": "Twenty donors' levels were 0.15 eV from measured ones on average, but the seven deeper than 0.1 eV were 0.4 off and the worst 1.4; formation energies were 0.5 eV off for Schottky and Frenkel pairs, nearly all in halides, and a like calculation of neutral oxygen vacancies was 0.8 eV off."}}, "run_times": {"this_property": ["Our DFT code, r²SCAN single point (16 atoms, 48 k-points): 9 s on 4 vCPUs (Intel Xeon).", "Our DFT code, HSE06 single point with band energies (16 atoms, 30 k-points, bands at 2 k-points): 37 s on 16 vCPUs (Intel Xeon).", "Our DFT code, r²SCAN single point with band energies (16 atoms, 100 k-points, bands at 4 k-points): 13 s on 4 vCPUs (Intel Xeon).", "Our DFT code, r²SCAN DFPT Γ-point phonons, permittivity and Born charges with their ground state (16 atoms, 48 k-points, further k-points of its own for the field's response): 28 s on 16 vCPUs (AMD EPYC).", "pydefect, finite-size charge corrections, 12 runs: 2 to 3 s each on 4 vCPUs (Intel Xeon), summing to 25 s.", "Its runs, timed or not, include those on the perfect crystal, and any on an element, but not those behind its hull of competing phases."]}}